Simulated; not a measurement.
{"series": "Ions by the loss of I from InFₙI, in the gas", "what_changes": "the number of F ligands, n", "about": "These values are gathered from the members' own records, and the series may have further members that aren't given here. A pair of members is compared in the methods that have both. The methods disagree on it if two put it in opposite orders, each by more than any stated margin, and it's otherwise too close to tell if one is within that margin. Signs are counted likewise. A percentage is null where the mean size is within the margin. Agreement between methods doesn't show that they're right.", "quantities": [{"quantity": "the threshold at 0 K of dissociative attachment, with the electron on what is lost, in eV", "methods_and_checks": ["A threshold is the least energy that an electron has to bring for the parts at rest, with no barrier or resonance calculated, and a negative one means that the step gives out energy. Single points in PySCF, in a triple-zeta basis with diffuse functions (quadruple zeta for CCSD(T)), on ωB97X-D3(BJ) structures, with a shared spin–orbit shift and, unless the value is vertical, zero-point energy. A member may never have been made. Each ion has the lowest form that any start reached. Other isomers weren't searched for, and may lie lower. Thresholds of attachment aren't checked against measurements."], "members": [{"member": "e⁻ + InI → In + I⁻", "ωB97M-V": 0.19, "PBE0-D3(BJ)": 0.27, "r²SCAN-D4": 0.26, "B2GP-PLYP-D3(BJ)": 0.4, "CCSD(T)": 0.2}, {"member": "e⁻ + InFI → InF + I⁻", "ωB97M-V": -2.26, "PBE0-D3(BJ)": -2.11, "r²SCAN-D4": -2.06, "B2GP-PLYP-D3(BJ)": -2.17, "CCSD(T)": -2.32}, {"member": "e⁻ + InF2I → InF2 + I⁻", "ωB97M-V": -0.4, "PBE0-D3(BJ)": -0.4, "r²SCAN-D4": -0.47, "B2GP-PLYP-D3(BJ)": -0.29, "CCSD(T)": -0.35}], "agreement": {"margin": 0.05, "all methods": {"on_each_member's_sign": {"agree": 3, "disagree": 0}, "on_each_pair's_order": {"agree": 3, "disagree": 0}}, "PBE0-D3(BJ) against ωB97M-V": {"on_each_member's_sign": {"agree": 3, "disagree": 0}, "on_each_pair's_order": {"agree": 3, "disagree": 0}, "mean_difference": 0.0767, "mean_absolute_difference_as_percent_of_the_mean_size": 8.1, "mean_absolute_difference_in_changes_between_members_as_percent_of_their_mean_size": 6.1}, "r²SCAN-D4 against ωB97M-V": {"on_each_member's_sign": {"agree": 3, "disagree": 0}, "on_each_pair's_order": {"agree": 3, "disagree": 0}, "mean_difference": 0.0667, "mean_absolute_difference_as_percent_of_the_mean_size": 11.9, "mean_absolute_difference_in_changes_between_members_as_percent_of_their_mean_size": 11.0}, "B2GP-PLYP-D3(BJ) against ωB97M-V": {"on_each_member's_sign": {"agree": 3, "disagree": 0}, "on_each_pair's_order": {"agree": 3, "disagree": 0}, "mean_difference": 0.137, "mean_absolute_difference_as_percent_of_the_mean_size": 14.4, "mean_absolute_difference_in_changes_between_members_as_percent_of_their_mean_size": 4.9}, "CCSD(T) against ωB97M-V": {"on_each_member's_sign": {"agree": 3, "disagree": 0}, "on_each_pair's_order": {"agree": 3, "disagree": 0}, "mean_difference": 0.0, "mean_absolute_difference_as_percent_of_the_mean_size": 4.2, "mean_absolute_difference_in_changes_between_members_as_percent_of_their_mean_size": 4.5}}}, {"quantity": "the threshold at 0 K of dissociative ionisation, in eV", "methods_and_checks": ["A threshold is the least energy that an electron has to bring for the parts at rest, with no barrier or resonance calculated, and a negative one means that the step gives out energy. Single points in PySCF, in a triple-zeta basis with diffuse functions (quadruple zeta for CCSD(T)), on ωB97X-D3(BJ) structures, with a shared spin–orbit shift and, unless the value is vertical, zero-point energy. A member may never have been made. Each ion has the lowest form that any start reached. Other isomers weren't searched for, and may lie lower. The check that follows covers only the members that are marked as within it. On 16 measured thresholds of dissociative ionisation (of halomethanes, three hydrides and three carbonyls), ωB97M-V is off by a mean of 0.25 eV (2.1%), which passes the limit of 3% that was set beforehand, as do its trends."], "members": [{"member": "e⁻ + InI → In⁺ + I + 2 e⁻", "ωB97M-V": 8.88, "PBE0-D3(BJ)": 9.06, "r²SCAN-D4": 9.17, "B2GP-PLYP-D3(BJ)": 9.05, "CCSD(T)": 8.89}, {"member": "e⁻ + InFI → InF⁺ + I + 2 e⁻", "ωB97M-V": 10.66, "PBE0-D3(BJ)": 10.77, "r²SCAN-D4": 10.82, "B2GP-PLYP-D3(BJ)": 10.8, "CCSD(T)": 10.7}, {"member": "e⁻ + InF2I → InF2⁺ + I + 2 e⁻", "ωB97M-V": 11.52, "PBE0-D3(BJ)": 11.61, "r²SCAN-D4": 11.63, "B2GP-PLYP-D3(BJ)": 11.67, "CCSD(T)": 11.6}], "agreement": {"margin": 0.05, "all methods": {"on_each_member's_sign": {"agree": 3, "disagree": 0}, "on_each_pair's_order": {"agree": 3, "disagree": 0}}, "PBE0-D3(BJ) against ωB97M-V": {"on_each_member's_sign": {"agree": 3, "disagree": 0}, "on_each_pair's_order": {"agree": 3, "disagree": 0}, "mean_difference": 0.127, "mean_absolute_difference_as_percent_of_the_mean_size": 1.2, "mean_absolute_difference_in_changes_between_members_as_percent_of_their_mean_size": 3.4}, "r²SCAN-D4 against ωB97M-V": {"on_each_member's_sign": {"agree": 3, "disagree": 0}, "on_each_pair's_order": {"agree": 3, "disagree": 0}, "mean_difference": 0.187, "mean_absolute_difference_as_percent_of_the_mean_size": 1.8, "mean_absolute_difference_in_changes_between_members_as_percent_of_their_mean_size": 6.8}, "B2GP-PLYP-D3(BJ) against ωB97M-V": {"on_each_member's_sign": {"agree": 3, "disagree": 0}, "on_each_pair's_order": {"agree": 3, "disagree": 0}, "mean_difference": 0.153, "mean_absolute_difference_as_percent_of_the_mean_size": 1.5, "mean_absolute_difference_in_changes_between_members_as_percent_of_their_mean_size": 1.1}, "CCSD(T) against ωB97M-V": {"on_each_member's_sign": {"agree": 3, "disagree": 0}, "on_each_pair's_order": {"agree": 3, "disagree": 0}, "mean_difference": 0.0433, "mean_absolute_difference_as_percent_of_the_mean_size": 0.4, "mean_absolute_difference_in_changes_between_members_as_percent_of_their_mean_size": 2.7}}}, {"quantity": "the threshold at 0 K of dissociative attachment, with the electron on what remains, in eV", "methods_and_checks": ["A threshold is the least energy that an electron has to bring for the parts at rest, with no barrier or resonance calculated, and a negative one means that the step gives out energy. Single points in PySCF, in a triple-zeta basis with diffuse functions (quadruple zeta for CCSD(T)), on ωB97X-D3(BJ) structures, with a shared spin–orbit shift and, unless the value is vertical, zero-point energy. A member may never have been made. Each ion has the lowest form that any start reached. Other isomers weren't searched for, and may lie lower. Thresholds of attachment aren't checked against measurements."], "members": [{"member": "e⁻ + InI → In⁻ + I", "note": "One determinant may give only part of the spin–orbit lowering of the free In⁻, so thresholds that produce it may be too high.", "ωB97M-V": 2.87, "PBE0-D3(BJ)": 2.87, "r²SCAN-D4": 2.81, "B2GP-PLYP-D3(BJ)": 3.08, "CCSD(T)": 2.84}, {"member": "e⁻ + InFI → InF⁻ + I", "ωB97M-V": 0.47, "PBE0-D3(BJ)": 0.57, "r²SCAN-D4": 0.6, "B2GP-PLYP-D3(BJ)": 0.57, "CCSD(T)": 0.42}, {"member": "e⁻ + InF2I → InF2⁻ + I", "ωB97M-V": -0.64, "PBE0-D3(BJ)": -0.5, "r²SCAN-D4": -0.5, "B2GP-PLYP-D3(BJ)": -0.59, "CCSD(T)": -0.63}], "agreement": {"margin": 0.05, "all methods": {"on_each_member's_sign": {"agree": 3, "disagree": 0}, "on_each_pair's_order": {"agree": 3, "disagree": 0}}, "PBE0-D3(BJ) against ωB97M-V": {"on_each_member's_sign": {"agree": 3, "disagree": 0}, "on_each_pair's_order": {"agree": 3, "disagree": 0}, "mean_difference": 0.08, "mean_absolute_difference_as_percent_of_the_mean_size": 6.0, "mean_absolute_difference_in_changes_between_members_as_percent_of_their_mean_size": 4.0}, "r²SCAN-D4 against ωB97M-V": {"on_each_member's_sign": {"agree": 3, "disagree": 0}, "on_each_pair's_order": {"agree": 3, "disagree": 0}, "mean_difference": 0.07, "mean_absolute_difference_as_percent_of_the_mean_size": 8.3, "mean_absolute_difference_in_changes_between_members_as_percent_of_their_mean_size": 5.7}, "B2GP-PLYP-D3(BJ) against ωB97M-V": {"on_each_member's_sign": {"agree": 3, "disagree": 0}, "on_each_pair's_order": {"agree": 3, "disagree": 0}, "mean_difference": 0.12, "mean_absolute_difference_as_percent_of_the_mean_size": 9.0, "mean_absolute_difference_in_changes_between_members_as_percent_of_their_mean_size": 4.6}, "CCSD(T) against ωB97M-V": {"on_each_member's_sign": {"agree": 3, "disagree": 0}, "on_each_pair's_order": {"agree": 3, "disagree": 0}, "mean_difference": -0.0233, "mean_absolute_difference_as_percent_of_the_mean_size": 2.3, "mean_absolute_difference_in_changes_between_members_as_percent_of_their_mean_size": 1.7}}}]}